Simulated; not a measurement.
{"formula": "Ag2ZnFeF7", "space_group": "Imma", "property": "surface energy and band edges", "of": {"face": "(0 1 0)", "termination": "half a plane of F, with half a plane of AgZn at 1.00 Å, half a plane of F at 2.01 Å and 2 F at 2.26 Å beneath it as cut"}, "method": {"name": "r²SCAN+U (U = 2.5 eV on Fe) on a slab, with HSE06 for the band edges that are marked so", "program": "dft", "known_error": "Magnets with a gap are untested, and on ten faces of other crystals ionisation energies were on average 0.8 eV too low in r²SCAN and 0.4 eV off in HSE06, and up to 1.7 and 1.1 too low. No slab in those tests had a U."}, "notes": ["The slab was started in the crystal's magnetic order, and no other was tried at the face.", "The moments are sizes, for each element's outermost atoms, however deep those lie. Each is within a sphere whose radius is about 0.4 of its atom's shortest bond, so a change in that bond at the face changes the value by that alone.", "The cut isn't flat, but goes round some atoms.", "The cut breaks 14.1 Ag–F (2.46 to 2.62 Å) and 7.1 Zn–F (2.04 Å) bonds per nm², besides 3.5 Ag–F (2.90 Å) contacts, for the two new faces together.", "With a U, the d or f electrons at a face may have several states, and no other was sought.", "The slab is bare and stoichiometric. A learned potential (PET-OMat) chose its cut and starting positions, from which r²SCAN+U relaxed it, with its middle held. A reconstruction may have been missed.", "The remaining notes are on the crystal's structure and ground state.", "In our tests on five chlorides and bromides, the gap in r²SCAN with a U was up to 1.5 eV too narrow. We have tested no fluoride, whose gap may be several eV too narrow.", "r²SCAN+U can choose the wrong magnetic order, or give one to a crystal that really has none."], "structure": {"cell": {"a": 7.467, "b": 10.398, "c": 7.572}, "sites": [["Ag", "4a", 0, 0, 0], ["Ag", "4c", 0.25, 0.25, 0.25], ["Zn", "4b", 0, 0, 0.5], ["Fe", "4d", 0.25, 0.25, 0.75], ["F", "4e", 0, 0.25, 0.8297], ["F", "8h", 0, 0.0965, 0.2723], ["F", "16j", 0.2012, 0.1205, 0.5759]], "relaxed_in": "r²SCAN+U (U = 2.5 eV on Fe)", "starting_structure": "a guess, made by putting other elements into another crystal's structure, and relaxing or resizing it with learned potentials", "slab": {"atoms": 66, "thickness_A": 15.6, "surface_cell": {"a": 7.47, "b": 7.57, "gamma": 90.0}}}, "values": {"surface_energy_J_per_m2": 0.52, "ionisation_energy_eV": 6.31, "electron_affinity_eV": 4.77, "ionisation_energy_hse06_eV": 7.33, "electron_affinity_hse06_eV": 4.4, "gap_at_face_eV": 1.54, "tensile_surface_stress_averaged_over_directions_N_per_m": 0.4, "outer_atoms_move_out_from_slab_middle_A": {"F": -0.08}, "moment_within_spheres_of_topmost_atoms_μB": {"Fe": 4.04}, "their_moment_within_spheres_in_the_crystal_μB": {"Fe": 4.06}}, "ground_state": {"method": "r²SCAN+U", "program": "dft", "energy_above_hull_meV_per_atom": 9, "magnetic_order": "antiferromagnetic"}, "run_times": {"this_property": ["The learned potential PET-OMat, first guess at the structure, which DFT may not use (22 atoms): 10 s on 4 vCPUs (AMD EPYC).", "The learned potential PET-OMat, screening and relaxations of candidate slabs, 5 runs: from 1.9 min (at most 96 atoms, 1 face) to 6.5 min (at most 96 atoms, 11 faces) on 16 vCPUs, summing to 18 min.", "r²SCAN+U relaxation in a fixed cell, 6 runs (spin-polarised, cell with vacuum): from 1.7 min (44 atoms, 9 k-points, 7 steps) to 15 min (132 atoms, 6 k-points, 7 steps) on 16 vCPUs, summing to 32 min.", "r²SCAN+U single point, 26 runs (spin-polarised): from 6 s (22 atoms, 45 k-points) to 19 min (66 atoms, 64 k-points, cell with vacuum) on 16 vCPUs, summing to 1.8 h.", "r²SCAN+U single point, 2 runs (22 atoms, 36 k-points, spin-polarised): 55 to 59 s each on 4 vCPUs (Intel Xeon).", "r²SCAN+U single point (132 atoms, 40 k-points, spin-polarised, cell with vacuum): 36 min on 32 vCPUs (Intel Xeon).", "r²SCAN+U single point with band energies, 3 runs (spin-polarised, cell with vacuum): from 3.1 min (66 atoms, 9 k-points, bands at 13 k-points) to 15 min (132 atoms, 6 k-points, bands at 17 k-points) on 16 vCPUs (Intel Xeon), summing to 24 min.", "r²SCAN+U single point with band energies (22 atoms, 3×3×3 k-mesh, bands at 1 k-point, spin-polarised): 35 s on 4 vCPUs (Intel Xeon).", "HSE06 single point with band energies (22 atoms, 3×3×3 k-mesh, bands at 4 k-points, spin-polarised): 32 s on 16 vCPUs (AMD EPYC).", "HSE06 single point, 3 runs (spin-polarised, cell with vacuum): from 72 s to 2.4 min (both of those: 44 atoms, 4 k-points) on 16 vCPUs, summing to 5.9 min.", "Together these used 70 vCPU-hours.", "These runs were for 7 cuts of its faces together."]}}